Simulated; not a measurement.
{"formula": "ZrTi3C2", "space_group": "P-3m1", "property": "plasma frequency and Fermi velocity", "method": {"name": "r²SCAN", "program": "The DFT code and BoltzTraP2 26.3.1", "known_error": "In our tests on 28 metals, its plasma frequencies missed the measured ones by 13% in the median and were mostly too high, most of all in the magnets Fe and FeSn, at 1.7 and 2.6 times the measured."}, "notes": ["BoltzTraP2 interpolated the bands from 422 irreducible k-points. The sums over the Fermi surface are at 300 K, without spin–orbit coupling. The plasma frequency is Drude's, unscreened. All electrons are taken to have one mean free path λ, which isn't calculated. Correlations that make electrons heavier are left out.", "These are the figures of the magnetic order that is given, and can change much with that order."], "caution": "The crystal's structure or ground state is in some doubt; see the notes after the results.", "values": {"plasma_frequency_eV": 2.5, "rms_fermi_velocity_1e5_m_per_s": 2.55, "resistivity_times_mean_free_path_1e-16_ohm_m2": 21.8, "lowest_plasma_frequency_eV": 2.22, "highest_plasma_frequency_eV": 2.62, "resistivity_times_mean_free_path_along_best_axis_1e-16_ohm_m2": 20.4, "resistivity_times_mean_free_path_along_worst_axis_1e-16_ohm_m2": 25.5, "spin_polarisation_of_current_percent": -10}, "structure": {"cell": {"a": 6.247, "c": 5.102}, "sites": [["Zr", "2d", "1/3", "2/3", 0.2688], ["Ti", "6i", 0.1678, 0.8322, 0.7793], ["C", "1a", 0, 0, 0], ["C", "3e", 0.5, 0, 0]], "relaxed_in": "r²SCAN", "starting_structure": "a calculated one from the Alexandria database"}, "ground_state": {"method": "r²SCAN", "program": "dft", "energy_above_hull_meV_per_atom": 78, "magnetic_order": "ferromagnetic", "kind_of_order_is_decided_in_this_method": false}, "notes_on_the_results": {"notes": ["The plasma frequency is 2.62 eV in the ab plane and 2.22 along c, with a root mean square of 2.50.", "The resistivity times λ is 20.4 × 10⁻¹⁶ Ω m² in the ab plane and 25.5 along c, with a harmonic mean of 21.8.", "The mean plasma frequency is 1.68 eV for the majority spin and 1.85 eV for the minority spin, which add in squares. In these sums the two spins have 0.28 and 0.25 states per eV and atom, with root-mean-square velocities of 2.35 and 2.76 × 10⁵ m/s. With one relaxation time, the current's spin polarisation is 10%, in favour of the minority spin.", "The remaining notes are on the crystal's structure and ground state.", "The magnetic order is undecided, since a rougher run with opposed spins, which are slight within the atomic spheres, ended near or below parallel spins and wasn't followed up. DFT often gives a metal weak moments that the real one lacks, so this one's may not be real."]}, "run_times": {"this_property": ["r²SCAN single point with band energies, 5 runs (12 atoms, 640 k-points, spin-polarised): from 19 s (bands at 70 k-points) to 48 s (bands at 422 k-points) on 16 vCPUs, summing to 2.5 min.", "BoltzTraP2, band interpolation and Boltzmann transport, 3 runs (12 atoms): from 5 s (17 bands, 148 irreducible k-points) to 6 s (17 bands, 422 irreducible k-points) on 4 vCPUs (Intel Xeon), summing to 17 s.", "Together these used 42 vCPU-minutes."]}}